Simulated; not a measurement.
{"formula": "TlGdTe2", "space_group": "R-3m", "property": "refractive index and optical absorption", "method": {"name": "r²SCAN+rVV10 by independent particles, moved to HSE06's gap, without excitons, local fields, phonons or spin–orbit coupling", "program": "dft", "known_error": "We have no test on magnets, and in our tests on 54 other crystals with direct gaps over 1.2 eV, it missed the refractive index measured below the gap by 3% on average."}, "notes": ["In a magnet one shift for all transitions is crude, and those within an ion's own shell, which colour many such crystals, are missing. If p, d or f levels of Tl and Te form a band edge, spin–orbit coupling mixes them, which can brighten a weak or forbidden transition, though not one that parity forbids, and can shrink the spread between polarisations. r²SCAN+rVV10 misplaces the f levels of Gd, so the transitions from or to them are unreliable.", "Spin–orbit coupling, which is left out, narrows the band gap by an estimated 0.11 eV, and may move the onsets by as much.", "The remaining notes are on the crystal's structure and ground state.", "Without spin–orbit coupling, a narrow gap in r²SCAN+rVV10 of a compound of Sb, Te, Hg or Tl can be too wide as well as too narrow.", "With spin–orbit coupling a gap in r²SCAN+rVV10 is usually too narrow, so it needn't be nearer the real one than the gap without.", "r²SCAN+rVV10 can choose the wrong magnetic order, or give one to a crystal that really has none."], "caution": "Some of these results are doubtful; see the notes after them.", "values": {"refractive_index_at_long_wavelengths": 3.04, "electronic_permittivity": 9.21, "refractive_index_at_589_nm": 3.64, "refractive_index_at_589_nm_by_polarisation": {"across c": 3.64, "along c": 3.65}, "birefringence_at_long_wavelengths": 0.049, "birefringence_at_589_nm": 0.065, "abbe_number": null, "onset_of_direct_absorption_at_1_per_μm_eV": 1.93, "onset_above_band_gap_eV": 0.94, "onset_of_direct_absorption_at_10_per_μm_eV": 2.47, "direct_absorption_at_589_nm_per_μm": 2.3, "efficiency_of_an_ideal_solar_cell_0.5_μm_thick_by_direct_absorption_percent": 12.7}, "structure": {"cell": {"a": 4.447, "c": 24.242}, "sites": [["Tl", "3a", 0, 0, 0], ["Gd", "3b", 0, 0, 0.5], ["Te", "6c", 0, 0, 0.2392]], "relaxed_in": "r²SCAN+rVV10", "starting_structure": "a calculated one from the Materials Project"}, "ground_state": {"method": "r²SCAN+rVV10", "program": "dft", "energy_above_hull_meV_per_atom": 0, "magnetic_order": "antiferromagnetic"}, "notes_on_the_results": {"notes": ["Every transition is moved up by 0.14 eV, which makes the least direct gap 0.99 eV, as in HSE06. That is also its band gap.", "The transition across r²SCAN+rVV10's least direct gap is forbidden or nearly so: its Kane energy 2|p|²/m is under 0.01 eV. The first transition at that point whose mean Kane energy is 1 eV or more lies 1.82 eV higher.", "Direct absorption that is under 1 per μm, but can still matter in a thick piece, begins at the least direct gap of 0.99 eV.", "Some polarisation reaches 1 per μm at 1.89 eV, and at 2.12 eV all of them do, a spread of 0.22 eV. By axis, it is first reached at 1.90 eV across c and 2.10 eV along c.", "Up to 8 eV, the mean ε₂, smoothed, has a peak of 18 at 4.2 eV.", "Light of 589 nm lies above the direct gap, so the index there is the real part of a complex one, which we haven't tested and which can change fast with the wavelength. The mean index rises by 0.4600 from 656 to 486 nm, for an Abbe number of 5.7, which doesn't count, since the crystal absorbs at or near those wavelengths.", "Sunlight (AM1.5G) offers 48.7 mA/cm² above the band gap of 0.99 eV, of which a film 500 nm thick on a mirror, with no reflection at its front, absorbs 20.4. With only the radiative loss of a perfect absorber with that gap, a film's efficiency would be 12.7%.", "The order of its spins splits polarisations that the given structure makes alike, so the spread of the onsets is unsure, and the birefringence may owe something to that order.", "The onsets share the error of HSE06's gap. In our tests on 27 semiconductors to which it gave under 1 eV, HSE06 missed the measured gap by 0.2 eV on average."]}, "run_times": {"this_property": ["HSE06 single point with band energies (8 atoms, 30 k-points, bands at 6 k-points, spin-polarised): 42 s on 16 vCPUs (AMD EPYC).", "PBEsol+U single point, 2 runs (8 atoms, 12 k-points, spin-polarised): 7 to 8 s each on 4 vCPUs (AMD EPYC).", "PBEsol+U search for the lowest filling of the orbitals (8 atoms, 12 k-points, spin-polarised, light settings): 4 s on 4 vCPUs (AMD EPYC).", "HSE06 single point with band energies (8 atoms, 30 k-points, bands at 6 k-points, spin-polarised): 3.4 min on 16 vCPUs (AMD EPYC).", "r²SCAN+rVV10 single point with independent-particle optics, 2 runs (8 atoms, 196 k-points, spin-polarised): 32 s (1 k-point for the optics, 38 empty bands) and 6.4 min (72 empty bands) on 16 vCPUs (AMD EPYC).", "Together these used 3.0 vCPU-hours."]}}